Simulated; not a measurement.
{"formula": "Na3CaEu2BiSb2", "space_group": "Amm2", "property": "electric field gradients and quadrupole couplings", "method": {"name": "r²SCAN+rVV10", "program": "dft", "known_error": "In our tests on 74 crystals, none a known magnet or with a U, 83 quadrupole couplings lay typically 10% from the measured ones, but small ones can be far off, and in four salts with nearly degenerate d orbitals Fe's Mössbauer splittings were mostly 1.6 to 3 times too large."}, "notes": ["The gradients are for atoms at rest. Vzz is the tensor's principal value of largest size. A coupling is the size of eQVzz/h, for the isotope's tabulated quadrupole moment Q (Stone, IAEA, INDC(NDS)-0833, 2021, and for Bi arXiv:2503.19488). A site's number counts its element's sites in the structure's order. The gradients are calculated with harder PAW data than usual, which can change the gradients at elements other than Bi by about a tenth.", "Spin–orbit coupling is left out, which can move the gradients at and beside Eu, Bi and Sb. In our tests it moved some heavy elements' by next to nothing, and Bi's in Bi₂Se₃ by over half.", "We haven't compared a gradient at Eu with measurement, so the known error doesn't cover it.", "The gradients are those of the magnetic state, whose order, uneven filling of the orbitals or slight distortion can give a site a gradient or an asymmetry that the structure's symmetry forbids. Where it makes a site's atoms differ, the largest is given. An NQR line leaves out the hyperfine field of that order, which would split it.", "The remaining notes are on the crystal's structure and ground state.", "r²SCAN can make the volume of a compound of divalent Eu 5% too small.", "r²SCAN puts europium's filled 4f states too high, so the real gap may be much wider than r²SCAN's.", "The ground state's two gaps alone don't show whether spin–orbit coupling has inverted the bands.", "With spin–orbit coupling a gap in r²SCAN+rVV10 is usually too narrow, unless the bands are inverted, so it needn't be nearer the real one than the gap without.", "r²SCAN+rVV10 can choose the wrong magnetic order, or give one to a crystal that really has none."], "caution": "The crystal's structure or ground state is in some doubt; see the notes after the results.", "structure": {"cell": {"a": 4.78, "b": 13.905, "c": 8.116}, "sites": [["Na", "2a", 0, 0, 0], ["Na", "4d", 0, 0.1223, 0.3672], ["Ca", "2b", 0.5, 0, 0.6634], ["Eu", "4e", 0.5, 0.2114, 0.032], ["Bi", "2b", 0.5, 0, 0.2476], ["Sb", "4d", 0, 0.1643, 0.7429]], "relaxed_in": "r²SCAN+rVV10", "starting_structure": "a calculated one from the Open Quantum Materials Database"}, "values": {"sites": {"Na1": {"Vzz_1e21_V_per_m2": -0.42, "asymmetry": 0.03, "isotope": "23Na", "quadrupole_coupling_size_MHz": 1.07, "highest_NQR_line_MHz": 0.534}, "Na2": {"Vzz_1e21_V_per_m2": -0.32, "asymmetry": 0.3, "isotope": "23Na", "quadrupole_coupling_size_MHz": 0.808, "highest_NQR_line_MHz": 0.41}, "Ca": {"Vzz_1e21_V_per_m2": 1.96, "asymmetry": 0.19, "isotope": "43Ca", "quadrupole_coupling_size_MHz": 1.94, "highest_NQR_line_MHz": 0.413}, "Eu": {"Vzz_1e21_V_per_m2": 10.6, "asymmetry": 0.07, "isotope": "151Eu", "quadrupole_coupling_size_MHz": 232, "highest_NQR_line_MHz": 69.4}, "Bi": {"Vzz_1e21_V_per_m2": -25.8, "asymmetry": 0.15, "Vzz_axis": "along a", "isotope": "209Bi", "quadrupole_coupling_size_MHz": 263, "highest_NQR_line_MHz": 43.8}, "Sb": {"Vzz_1e21_V_per_m2": -2.18, "asymmetry": 0.22, "isotope": "121Sb", "quadrupole_coupling_size_MHz": 28.6, "highest_NQR_line_MHz": 8.5}}}, "ground_state": {"method": "r²SCAN+rVV10", "program": "dft", "energy_above_hull_meV_per_atom": 2, "magnetic_order": "antiferromagnetic", "kind_of_order_is_decided_in_this_method": false}, "notes_on_the_results": {"notes": ["By Löwdin's projections, Bi's p orbital along the axis of Vzz holds 1.56 electrons, and the two across it 1.43 each on average. These counts move charge from anions to cations, so they compare only between sites with like neighbours, and to about 0.03 electron. In our tests an imbalance of under 0.2 electron followed the gradient poorly.", "The remaining notes are on the crystal's structure and ground state.", "The magnetic order is undecided, since the lowest states are too close to rank with confidence.", "The gap depends on the order: in r²SCAN+rVV10 and on the same k-points, another state, with a net moment of 14.0 μB per formula unit, has no gap."]}, "run_times": {"this_property": ["r²SCAN+rVV10 single point with electric field gradients (18 atoms, 162 k-points, spin-polarised, 800 eV cutoff): 2.8 min on 16 vCPUs (AMD EPYC).", "r²SCAN+rVV10 single point (18 atoms, 162 k-points, spin-polarised): 2.1 min on 16 vCPUs (Intel Xeon).", "Together these used 79 vCPU-minutes."]}}